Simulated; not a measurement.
{"formula": "C6H7NO5", "space_group": "P-1", "property": "spin–orbit splittings at the band edges", "method": {"name": "r²SCAN with spin–orbit coupling", "program": "dft", "known_error": "In our tests on 11 semiconductors with no atom heavier than tellurium, r²SCAN's split-off energies were typically 5% under the measured ones (in Carrier and Wei, arXiv:cond-mat/0403409), while its gaps are usually too narrow, and its spin splittings have had only one test against measurement (Sakano et al., arXiv:1205.3005)."}, "notes": ["The bands, and so the gap, were made self-consistent with spin–orbit coupling, with no atom moved.", "The crystal has an inversion, which with time reversal keeps every level twofold, so no band's spins are split.", "Coordinates of k are in the reciprocal axes of the conventional cell.", "The remaining notes are on the crystal's structure and ground state.", "In a crystal of molecules, the gap in r²SCAN+rVV10 was typically 35 to 45% narrower than by G₀W₀ in our tests."], "structure": {"cell": {"a": 8.052, "b": 9.777, "c": 10.156, "alpha": 115.16, "beta": 102.47, "gamma": 103.16}, "sites": [["C", "2i", 0.0524, 0.2254, 0.0265], ["C", "2i", 0.0582, 0.5627, 0.3586], ["C", "2i", 0.1157, 0.454, 0.7016], ["C", "2i", 0.1924, 0.348, 0.7434], ["C", "2i", 0.2114, 0.3726, 0.0722], ["C", "2i", 0.226, 0.6956, 0.4017], ["C", "2i", 0.2748, 0.8802, 0.0864], ["C", "2i", 0.2881, 0.2326, 0.4323], ["C", "2i", 0.3051, 0.8826, 0.7711], ["C", "2i", 0.3845, 0.0497, 0.8009], ["C", "2i", 0.4409, 0.8498, 0.1391], ["C", "2i", 0.4472, 0.196, 0.4979], ["H", "2i", 0.0515, 0.8101, 0.3288], ["H", "2i", 0.0254, 0.1416, 0.3466], ["H", "2i", 0.0608, 0.2104, 0.1284], ["H", "2i", 0.0643, 0.1174, 0.9395], ["H", "2i", 0.0798, 0.4661, 0.3781], ["H", "2i", 0.1154, 0.654, 0.0314], ["H", "2i", 0.2205, 0.5623, 0.7257], ["H", "2i", 0.2813, 0.096, 0.7694], ["H", "2i", 0.3832, 0.5785, 0.4632], ["H", "2i", 0.4172, 0.7301, 0.1261], ["H", "2i", 0.4311, 0.1829, 0.5967], ["H", "2i", 0.4414, 0.0777, 0.413], ["H", "2i", 0.4739, 0.4546, 0.1487], ["H", "2i", 0.4521, 0.1189, 0.1476], ["O", "2i", 0.0872, 0.2129, 0.7233], ["O", "2i", 0.1333, 0.1155, 0.3863], ["O", "2i", 0.1375, 0.8109, 0.7123], ["O", "2i", 0.1947, 0.4929, 0.0702], ["O", "2i", 0.2293, 0.8202, 0.3924], ["O", "2i", 0.2747, 0.0104, 0.0901], ["O", "2i", 0.3026, 0.3564, 0.4263], ["O", "2i", 0.36, 0.3879, 0.798], ["O", "2i", 0.3667, 0.3552, 0.1158], ["O", "2i", 0.4081, 0.8091, 0.8059], ["N", "2i", 0.1179, 0.7586, 0.0312], ["N", "2i", 0.3819, 0.6788, 0.4553]], "relaxed_in": "r²SCAN+rVV10", "starting_structure": "a measured one from the Crystallography Open Database"}, "values": {"r²SCAN_gap_without_the_coupling_eV": 3.21, "r²SCAN_gap_with_the_coupling_eV": 3.21, "valence_top_at": "Γ", "conduction_bottom_at": "zone-boundary point k = (0, 0.5, 0)", "valence_spin_splitting_meV": 0, "valence_spin_splitting_coefficient_α_eV_Å": 0, "conduction_spin_splitting_meV": 0, "conduction_spin_splitting_coefficient_α_eV_Å": 0}, "ground_state": {"method": "r²SCAN+rVV10", "program": "dft", "energy_above_hull_meV_per_atom": 173, "magnetic_order": "none"}, "notes_on_the_results": {"notes": ["Without the coupling, neither edge is a threefold level that lies clear of the other bands, so no split-off energy is given.", "The remaining notes are on the crystal's structure and ground state.", "Its volume ends 8% smaller than in the measured structure from which it began. The calculation leaves out thermal and zero-point expansion."]}, "run_times": {"this_property": ["r²SCAN single point, 2 runs (76 atoms): 20 s (18 k-points) and 41 s (80 k-points) on 16 vCPUs (Intel Xeon).", "r²SCAN single point with band energies, 2 runs (76 atoms, 18 k-points): 29 s (bands at 45 k-points) and 45 s (bands at 68 k-points) on 16 vCPUs (Intel Xeon).", "r²SCAN+SOC single point with band energies (76 atoms, 18 k-points, with a search for the band edges over many further k-points): 49 s on 16 vCPUs (Intel Xeon).", "Together these used 49 vCPU-minutes."]}}